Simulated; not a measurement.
{"step": "Mo(CH2CHCH2)Cp(CO)2* → Mo(CH2CHCH)Cp(CO)2* + H*", "covered_by": "H*, 8 in the cell, or 4.6 a nm²", "abbreviations": {"Cp": "cyclopentadienyl, C5H5"}, "face": "Mo(110)", "about": "Part of a network of reactions for the thermal atomic layer deposition of Mo on itself. The slab was cut from the crystal at rev-vdW-DF2's lattice (a = 3.149 Å), and is 6.7 Å thick, with its lowest 50% of atoms held. In rev-vdW-DF2's tests of this slab with Cl, CO and an adatom, a finer k-mesh than the energies' moved an energy of adsorption by up to 0.03 eV (1.5%), a wider cell (where the site was the same) by 0.02 eV (0.8%), and more held layers by 0.02 eV (0.9%), where the percentages are of those energies' mean size. ", "method": "Plane-wave PAW DFT in our DFT code. rev-vdW-DF2 made the structures and vibrations, from starts that learned potentials proposed, and r²SCAN+rVV10, optB88-vdW and RPBE are single points on those structures. optB88-vdW is close kin to rev-vdW-DF2, so their agreement shows little. RPBE has no dispersion, so it binds large fragments too weakly, to the slab and to each other. A star marks what is adsorbed. Energies are electronic, with no zero-point energy unless they say so. PET-MAD ran with D3 dispersion. The slab is Mo100, with its lowest 50 atoms held, in a cell of 1.75 nm² by 25 Å, with a dipole correction. Its k-mesh is 2×2 shifted for structures and 3×3 for energies, which are extrapolated from a Gaussian smearing of 0.2 eV. Each energy had a search for lower electronic states. rev-vdW-DF2's also tested for a magnet, and the other methods have spin only where it found one. In a bond or a structure the slab's atoms are marked (s) and the layer's (l), and z is from the slab's highest atom under the layer alone. Atoms count as bonded within 1.22 times the sum of their covalent radii plus 0.1 Å, and hollows of different stacking aren't told apart. Wavenumbers are with the slab held still, so by the reduced mass the stretch of a bond to one of its atoms is too low, by up to about half where that atom is much the lighter. The layer is held still too, so the stretch of a heavy atom's bond to one of its light atoms can be several times too low. The layer's copies are spectators, and whatever the equation names is added to them. Every structure has that same count, which stay whole on the slab but are arranged anew, and its energy is taken against the layer alone, as its own search arranged it, which needn't be the lowest way. What is added can squeeze the spectators into the rest of a small cell, which can cost more than on a wide face at this coverage. Only a metal atom that is added, bare or in a complex, may bond to spectators, and not if one of its ligands is their like. Any other bond to one counts as another species, and so as another step. Whether such a layer would form, or last at a process's temperature, isn't tested here. Each reactant and product is at its lowest found, in a cell of its own with the whole layer. But Mo(CH2CHCH2)Cp(CO)2* was sought by landing the free molecule, so a lower form may lie behind a barrier. A path may pass through such a form, and the values still count from the given one.", "the_layer_alone_in_rev-vdW-DF2": {"copies_by_their_bonds": {"H to 3 Mo": 8}}, "search": "The learned potential PET-MAD began 18 scans and 40 guesses with the bonds half made, tried tops in 64 further arrangements of the spectators, and refined the lowest. DFT tried 4 of its lowest paths, and a lower one may exist. Moves between sites, of the spectators too, are taken to be faster than the step.", "known_errors": ["Against 15 barriers of small molecules on Ru, Rh, Ir and NiAl, derived from measurements (three are those of functionals that match molecular beams, one of them RPBE), the mean absolute error was 0.41 eV (46% of the mean size) in rev-vdW-DF2, 0.50 (55%) in r²SCAN+rVV10, 0.35 (39%) in optB88-vdW and 0.16 (18%) in RPBE. On average rev-vdW-DF2 put the 7 from the gas 0.56 eV (77%) too low, the 5 splittings on the surface 0.29 eV (31%) too low and the 3 recombinations 0.28 eV (22%) too high. In rev-vdW-DF2, 29 differences between them of over 0.2 eV (0.87 on average) were 58% off, and 86% had the right sign. So rev-vdW-DF2 missed our pass mark (0.2 eV and 25%, with differences under 50% off and 85% right in sign). RPBE met it. Trends between faces are barely tested. No measured case had a halogen, a precursor or a large ligand, or was on Mo or a silicide.", "In all 26 whole reactions that were checked against tabulated enthalpies (of metal halides, carbonyls and RuO₄), all four methods put the way from the gaseous precursor to the film too far uphill, by a mean 1.6 to 1.9 eV a molecule (47% to 57% of the mean size). Their spread doesn't show this error, and how it's shared among the steps is unknown.", "That check is of clean faces. Among spectators only two values were checked, water's binding among O on Ru and CO's barrier to burning among O on Rh (with 0.44 of a layer, against the measured 0.5), and the mean absolute error was 0.18 eV (20% of the mean size) in rev-vdW-DF2, 0.33 (37%) in r²SCAN+rVV10, 0.18 (21%) in optB88-vdW and 0.27 (30%) in RPBE. These are too few for a pass.", "A lower arrangement may exist. A fragment that is no step's reactant has seldom had such a start.", "Of 161 random states and tops on covered faces, a search twice as long from another seed found one lower by over 0.1 eV for 29 (18%), by 1.12 eV at most, and only a higher one for 25. It found one for 1 of the 2 that had none.", "In 14 random cases with no spin in the narrower cells, VASP's r²SCAN+rVV10 gave the saddles' heights over their two ends within 0.008 eV of this program's on average (1.0% of their mean size), and 0.04 eV at worst."], "outcome": "The top is a saddle that was converged on DFT's forces, with a negative curvature along its mode. DFT relaxations from its two sides gave the structures before and after it. Those could stop at 0.05 eV/Å, so either may be a shelf and no true minimum.", "top_above_the_reactants_eV": {"covered": {"r²SCAN+rVV10": 0.59, "optB88-vdW": 0.61, "RPBE": 0.63}, "clean": {"rev-vdW-DF2": 0.46, "r²SCAN+rVV10": 0.46, "optB88-vdW": 0.51, "RPBE": 0.54}}, "top_above_the_free_molecule_eV": {"covered": {"rev-vdW-DF2": -4.55, "r²SCAN+rVV10": -5.16, "optB88-vdW": -4.16, "RPBE": -1.59, "range": "3.57 eV, 92% of their mean size (1.00 eV without RPBE)", "signs": "agree"}, "clean": {"rev-vdW-DF2": -4.71, "r²SCAN+rVV10": -5.28, "optB88-vdW": -4.35, "RPBE": -1.79}}, "rise_of_the_top_from_the_clean_face_eV": {"r²SCAN+rVV10": 0.12, "optB88-vdW": 0.19, "RPBE": 0.2, "signs": "agree"}, "entrance": "PET-MAD pressed the molecule through the layer onto the slab and lifted it off in several ways, and DFT relaxed only the highest point of the lowest one or two, with the height of its centre held and springs that keep its bonds from stretching far, which can raise it. A point whose layer then moved by over 0.8 Å is passed over, so the easiest way in may be lower. It lay 3.1 Å from the slab, and at -0.46 eV against the free molecule in rev-vdW-DF2. So no clear barrier over the gas was seen, but the potential may hide one further in.", "rates": {"about": "By transition-state theory, at kT/h over the highest in free energy of the top and the two sides, with no tunnelling, diffusion or count of equivalent paths. Where two fragments meet, a constant is per site, and is to be multiplied by both coverages. The adsorbate's atoms vibrate harmonically on a rigid slab, with imaginary modes and those under 50 cm⁻¹ raised to that, which understates the entropy of what is loosely bound. They leave out the layer's own vibrations and the entropy of its arrangements. The products apart have no energy here, so no rise to them is counted.", "°C": [200, 300, 400], "forward": {"rev-vdW-DF2_zero_point_change_to_the_top_eV": -0.14, "rev-vdW-DF2_prefactor_over_the_top_at_300_°C_per_s": "6.4e+12", "log10_rate_constant_per_s": {"rev-vdW-DF2": [8.3, 9.2, 9.8], "r²SCAN+rVV10": [8.0, 8.9, 9.5], "optB88-vdW": [7.8, 8.7, 9.4], "RPBE": [7.5, 8.5, 9.2], "range": [0.8, 0.7, 0.6], "range_without_RPBE": [0.5, 0.5, 0.4]}}, "from_the_gas": {"about": "Of an ideal gas that is trapped at every collision, and then either leaves or takes this step, on 15 sites a nm². It assumes a free way to where the path begins, which may be a ready hole in the layer, so the real chance may be orders of magnitude lower.", "collisions_per_site_and_s_at_10_Pa": [5000.0, 4600.0, 4200.0], "log10_chance_per_collision_if_the_way_in_is_free": {"rev-vdW-DF2": [0.0, 0.0, 0.0], "r²SCAN+rVV10": [0.0, 0.0, 0.0], "optB88-vdW": [0.0, 0.0, 0.0], "RPBE": [0.0, 0.0, 0.0], "range": [0.0, 0.0, 0.0], "range_without_RPBE": [0.0, 0.0, 0.0]}}}, "in_rev-vdW-DF2": {"apart": {"Mo(CH2CHCH2)Cp(CO)2*": "Mo to 4 Mo; C to 3 Mo (×3); H to 1 Mo; C to 1 Mo; C to 2 Mo; O to 2 Mo (×2)", "H*": "H to 3 Mo"}, "along_the_path": {"before": {"eV_against_the_top_on_the_structures_mesh": -0.5, "parting_C7–H8_Å": 1.13, "bonded": "Mo to 4 Mo; C to 3 Mo (×3); H to 1 Mo; C to 1 Mo; C to 2 Mo; O to 2 Mo (×2)"}, "top": {"eV_against_the_top_on_the_structures_mesh": 0.0, "parting_C7–H8_Å": 1.62, "bonded": "Mo to 4 Mo; C to 3 Mo (×3); H to 1 Mo (×2); C to 1 Mo; C to 2 Mo; O to 2 Mo (×2)"}, "after": {"eV_against_the_top_on_the_structures_mesh": -0.57, "parting_C7–H8_Å": 2.74, "bonded": "Mo to 4 Mo; C to 3 Mo (×4); H to 1 Mo; C to 1 Mo; H to 3 Mo; O to 2 Mo (×2)"}}, "at_the_top": {"bonds_to_the_slab_Å": {"Mo1–Mo(s)": [2.64, 2.99, 3.21, 3.22], "C2–Mo(s)": [2.29, 2.41, 2.42], "H3–Mo(s)": [2.07], "C5–Mo(s)": [2.27], "C7–Mo(s)": [2.15, 2.37], "H8–Mo(s)": [1.81], "C20–Mo(s)": [2.09, 2.26, 2.35], "O21–Mo(s)": [2.12, 2.43], "C22–Mo(s)": [2.08, 2.25, 2.36], "O23–Mo(s)": [2.11, 2.44]}, "own_bonds_Å": {"C2–H3": 1.15, "Mo1–C5": 2.61, "C2–C5": 1.51, "C5–C7": 1.44, "Mo1–C10": 2.37, "Mo1–C12": 2.35, "C10–C12": 1.42, "Mo1–C14": 2.33, "C12–C14": 1.43, "Mo1–C16": 2.37, "C14–C16": 1.43, "Mo1–C18": 2.4, "C10–C18": 1.43, "C16–C18": 1.42, "Mo1–C20": 2.11, "C20–O21": 1.37, "Mo1–C22": 2.13, "C22–O23": 1.38}, "bader_charge_e": -2.96, "bader_charges_e": {"Mo1": 1.12, "C2": -0.45, "C5": -0.28, "C7": -0.44, "C10": -0.14, "C12": -0.1, "C14": -0.12, "C16": -0.1, "C18": -0.13, "C20": -0.26, "O21": -1.07, "C22": -0.28, "O23": -1.06}, "work_function_eV": {"the_layer_alone": 4.85, "with_it": 3.97}, "wavenumbers_cm-1": "954i 47 80 85 131 145 162 176 198 210 233 268 286 296 326 332 339 341 347 370 398 430 435 458 515 540 573 580 593 598 628 670 791 809 818 820 827 838 910 923 927 990 997 998 1006 1022 1039 1053 1057 1093 1113 1160 1248 1253 1309 1351 1355 1414 1424 1582 2425 2814 2951 3063 3127 3135 3141 3153 3158", "to_the_nearest_spectators_Å": ["H3–H(l) 2.55", "O21–H(l) 2.72", "O21–H(l) 3.27"], "structure_Å": "Mo1 0.00 0.00 2.26; C2 -1.38 -3.46 1.69; H3 -2.31 -4.08 1.98; H4 -0.54 -3.99 2.19; C5 -1.58 -2.08 2.27; H6 -1.26 -1.97 3.30; C7 -2.74 -1.37 1.79; H8 -3.76 -2.60 1.52; H9 -3.09 -0.55 2.44; C10 0.52 -0.68 4.48; H11 0.73 -1.72 4.73; C12 1.48 0.28 4.06; H13 2.54 0.11 3.92; C14 0.81 1.52 3.83; H15 1.26 2.44 3.48; C16 -0.58 1.33 4.13; H17 -1.35 2.08 4.05; C18 -0.75 -0.02 4.54; H19 -1.70 -0.47 4.83; C20 -0.83 1.73 1.39; O21 -1.19 2.99 1.77; C22 1.93 -0.24 1.40; O23 3.26 -0.18 1.77; Mo(s) -1.14 -1.69 0.08; Mo(s) -2.06 0.83 -0.06; Mo(s) 1.52 -1.69 -0.03; Mo(s) 0.76 1.01 -0.05; Mo(s) -2.94 -4.22 0.01; Mo(s) -0.18 -4.26 -0.09; Mo(s) -3.93 -1.61 0.01; Mo(s) -0.17 3.50 -0.01; Mo(s) -2.90 3.50 0.11; Mo(s) 3.40 0.99 0.02; Mo(s) 4.28 -1.58 0.06; H(l) -4.44 -5.14 1.06; H(l) -2.56 5.25 1.09; H(l) -4.38 2.59 1.14"}}, "doubts": ["Some of these results are doubtful; see the notes after them."], "notes_on_the_results": {"doubts": ["Mo(CH2CHCH2)Cp(CO)2* is 0.22 eV higher in rev-vdW-DF2 in the lowest pose found with no bond past the usual limit.", "In rev-vdW-DF2 2 of 4 starts of Mo(CH2CHCH2)Cp(CO)2* didn't stay as they were. The lowest of those became MoCp(CO)2* + CH2CHCH2*, 0.06 eV above the given state, which may be short-lived.", "On PET-MAD 19 of 112 starts of Mo(CH2CHCH2)Cp(CO)2* on the clean face broke up, so it may split as it lands. Its state is only the lowest that stayed whole."]}, "run_times": ["a search for a fragment's layers with the learned potential PET-MAD (142 atoms): 2,122 s on 16 vCPUs (AMD EPYC).", "anneals by molecular dynamics, and relaxations with a learned potential, and not DFT (108 atoms): 107 s on one shared H100.", "relaxations with a learned potential, and not DFT (108 atoms): 2 s on one shared H100.", "rev-vdW-DF2 relaxation of a slab in our DFT code, 4 runs (108 atoms): 71 to 119 s each on 16 vCPUs (AMD EPYC).", "rev-vdW-DF2 single point on a slab in our DFT code, with a search for lower electronic states, 3 runs (108 to 131 atoms): 48 to 1,452 s each on 16 vCPUs (AMD EPYC, Intel Xeon).", "a search for a fragment's poses with the learned potential PET-MAD (123 atoms): 1,533 s on 16 vCPUs (AMD EPYC).", "a search for a step's saddles with the learned potential PET-MAD, 2 runs (123 to 131 atoms): 1,802 to 2,184 s each on 16 vCPUs (AMD EPYC, Intel Xeon).", "a search for a fragment's poses among spectators with the learned potential PET-MAD (131 atoms): 1,037 s on 16 vCPUs (Intel Xeon).", "rev-vdW-DF2 search for a saddle and its ends in our DFT code, with the learned potential PET-MAD choosing the steps (131 atoms): 5,957 s on 16 vCPUs (Intel Xeon).", "a run of our DFT code that needed more memory (108 atoms): 444 s on 16 vCPUs (AMD EPYC).", "rev-vdW-DF2 single point on a slab in our DFT code, with a search for lower electronic states (108 atoms): 205 s on 32 vCPUs (AMD EPYC).", "r²SCAN+rVV10 single point on a slab in our DFT code, with a search for lower electronic states, 2 runs (108 to 131 atoms): 216 to 313 s each on 16 vCPUs (AMD EPYC).", "optB88-vdW single point on a slab in our DFT code, with a search for lower electronic states, 2 runs (108 to 131 atoms): 85 to 182 s each on 16 vCPUs (AMD EPYC, Intel Xeon).", "RPBE single point on a slab in our DFT code, with a search for lower electronic states, 2 runs (108 to 131 atoms): 67 to 133 s each on 16 vCPUs (AMD EPYC, Intel Xeon).", "rev-vdW-DF2 force constants of an adsorbate by finite differences in our DFT code, 4 runs (131 atoms): 1,134 to 12,952 s each on 16 vCPUs (AMD EPYC, Intel Xeon)."]}